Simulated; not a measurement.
{"formula": "Ce7Ni3", "space_group": "P6_3mc", "property": "the thermal expansion, the Grüneisen parameter, and the volume and bulk modulus when warm", "method": {"name": "quasi-harmonic phonons, starting from the crystal as relaxed in r²SCAN", "program": "dft", "settings": {"functional": "PBEsol", "axes": false}, "run_in": "PBEsol", "in_general": "Phonons at a few wavevectors are calculated with the crystal pulled and pushed, after relaxing it in the chosen functional. Grüneisen's relation gives the expansion, at the volume of 0 K. Further anharmonicity and magnetic disorder are left out. For 50 simple crystals at 300 K, PBEsol and r²SCAN were typically 5–10% off measurement, and one time in ten a quarter off (Adachi, 2009; Corruccini and Gniewek, 1961; others). The DFT code gives the forces and stresses. Our own scripts take the compliance and the phonons by finite differences, and sum over the modes. Learned potentials, on structures that they relaxed, usually guide the choice of wavevectors and swelling."}, "structure": {"cell": {"a": 9.637, "c": 6.132}, "sites": [["Ce", "2b", "1/3", "2/3", 0], ["Ce", "6c", 0.1268, 0.8732, 0.2071], ["Ce", "6c", 0.4585, 0.5415, 0.4916], ["Ni", "6c", 0.1863, 0.8137, 0.7433]], "relaxed_in": "r²SCAN", "starting_structure": "a measured one from the Crystallography Open Database"}, "values": {"mean_linear_thermal_expansion_at_300_K_by_PBEsol_in_10⁻⁶/K": null, "mean_linear_thermal_expansion_from_300_to_1000_K_by_PBEsol_in_10⁻⁶/K": null, "mean_Grüneisen_parameter_at_300_K_by_PBEsol": null, "thermal_pressure_coefficient_at_300_K_by_PBEsol_in_MPa/K": null, "Reuss_bulk_modulus_at_300_K_by_PBEsol_in_GPa": null, "heat_capacity_at_constant_pressure_at_300_K_by_PBEsol_in_J/(K·mol_of_atoms)": null, "volume_at_300_K_with_vibrations_by_PBEsol_in_Å³_per_atom": null, "mean_linear_thermal_expansion_at_300_K_in_the_full_quasi-harmonic_approximation_by_PBEsol_in_10⁻⁶/K": null, "share_of_the_positive_part_of_the_expansion_at_300_K_that_modes_with_a_negative_Grüneisen_parameter_cancel_by_PBEsol_in_%": null}, "notes_on_the_results": {"notes": ["Thermal expansion, quasi-harmonic to first order, in the DFT code with PBEsol, after relaxing the crystal again in that method, to 21.94 Å³ per atom (11% less than in r²SCAN). There it has lost its moments, so it is in another electronic state. The expansion isn't settled, since that state's volume is 11% smaller than the ground state's, so its expansion would be another crystal's.", "Structure in PBEsol: {\"group\": \"P6_3mc\", \"cell\": {\"a\": 9.296, \"c\": 5.863}, \"sites\": [[\"Ce\", \"2b\", \"1/3\", \"2/3\", 0], [\"Ce\", \"6c\", 0.1307, 0.8693, 0.1799], [\"Ce\", \"6c\", 0.4589, 0.5411, 0.4433], [\"Ni\", \"6c\", 0.1867, 0.8133, 0.7193]]} Neighbours: Ce1 has 3 Ni at 2.88 Å and 9 Ce (3 at 3.29, 3 at 3.36 and 3 at 3.43 Å). Ce2 has 4 Ni (2 at 2.68, 1 at 2.85 and 1 at 3.29 Å) and 11 Ce at 3.24 to 3.65 Å. Ce3 has 4 Ni (2 at 2.74 and 2 at 3.25 Å, the nearest two 97° apart) and 10 Ce at 3.22 to 3.58 Å. Ni has 9 Ce (6 at 2.68 to 2.88 and 3 at 3.25 to 3.29 Å)."]}, "run_times": {"this_calculation": ["PBEsol single point, 2 runs (20 atoms): 73 s (243 k-points) and 8.9 min (36 k-points, spin-polarised) on 4 vCPUs (AMD EPYC).", "PBEsol single point, 2 runs (20 atoms, 243 k-points, spin-polarised): 6.6 to 6.8 min each on 16 vCPUs (Intel Xeon).", "PBEsol relaxation, 2 runs (20 atoms, 96 k-points, spin-polarised): 30 min (8 steps) and 33 min (7 steps) on 16 vCPUs.", "PBEsol relaxation, with its SCF unconverged (20 atoms, 96 k-points, spin-polarised): 3.2 min on 16 vCPUs (AMD EPYC).", "Together these used 22 vCPU-hours."]}}